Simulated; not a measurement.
{"formula": "CaV2O6", "space_group": "C2/m", "property": "point defect", "of": {"defect": "Ca on V's site"}, "method": {"name": "r²SCAN supercell at one k-point, searched from several starting structures in PBEsol, corrected for its size, and set against HSE06's band edges", "program": "VASP 6.6.1, with our DFT code for the band edges and the permittivity, and pydefect 0.10.1 for the correction"}, "notes": ["Charges from +3 to −3 were calculated, in a supercell of 54 atoms whose images lie 9.5 Å apart. There, at one mean-value k-point, away from Γ, VASP relaxed 23 defect structures with PBEsol, and then, with r²SCAN, the best at each charge that the defect held. A relaxation stops, often at its first step in the second functional, once it is predicted to gain under 4 meV more in the first or 8 meV in the second, and that gain is counted. One that runs out of steps may have up to 50 meV left. The size correction (after Kumagai and Oba) uses a static permittivity of 7.4 to 17.5 by axis.", "The remaining notes are on the crystal's structure and ground state.", "A crystal with this formula and space group has been made, but this one began from another, predicted structure, and needn't have the same arrangement of atoms.", "In our tests on thirteen oxides of pentavalent V, the gap in r²SCAN was from 13% narrower than the measured one to 30% wider, and more often wider."], "caution": "Some of these results are doubtful; see the notes after them.", "values": {"stable_charges": null, "transition_levels": null}, "structure": {"cell": {"a": 10.111, "b": 3.636, "c": 7.131, "beta": 103.51}, "sites": [["Ca", "2a", 0, 0, 0], ["V", "4i", 0.2362, 0, 0.6712], ["O", "4i", 0.0901, 0, 0.7282], ["O", "4i", 0.246, 0, 0.3964], ["O", "4i", 0.36, 0, 0.874]], "relaxed_in": "r²SCAN", "starting_structure": "a calculated one from the Alexandria database"}, "ground_state": {"method": "r²SCAN", "program": "our DFT code", "energy_above_hull_meV_per_atom": 0, "magnetic_order": "none"}, "notes_on_the_results": {"notes": ["The band edges are HSE06's, by our DFT code, 4.5 eV apart. Aligned by the mean electrostatic potential, HSE06's valence-band top lies 0.72 eV below r²SCAN's, and its conduction-band bottom 0.63 eV above r²SCAN's, whose gap is 3.16 eV with the supercell's settings. Unless it is said below, a deep level stays put while those edges move, so its depth changes by that edge's shift.", "The defect's levels aren't settled, since at a charge of +1 and −3 the whole cell rearranged. Started from the same rearrangement, the perfect supercell gains nothing that matters in PBEsol, so the rearrangement is the defect's own, and reaches too far for this cell.", "The study goes on without counting those runs of the defect, so none of the numbers below is settled. As the Fermi level rises through the gap, the defect's charge goes from +3 to 0, then −3. (+3/0) lies 1.43 eV above the valence-band top and 3.08 eV below the conduction-band bottom. It takes more than one electron at once (negative U), and there the charge +2 lies 0.42 eV higher and +1 lies 0.94 eV higher. (0/−3) lies 3.42 eV above the valence-band top and 1.09 eV below the conduction-band bottom. It takes more than one electron at once, but there the charge −1 lies 0.08 eV higher and −2 lies 0.02 eV higher, so near that a negative U isn't shown.", "At a charge of −3, it has 5 O at 2.18 to 2.44 Å, where V had 5 O at 1.62 to 1.99 Å, and lies 0.8 Å off the site, and one O atom has moved 1.6 Å away from the defect's site. At a charge of 0, with one unpaired electron and 95% of the atoms' spin on two O, it has 7 O at 2.27 to 2.45 Å, where V had 5 O at 1.62 to 1.99 Å, and lies 1.7 Å off the site, and one O atom has moved 1.6 Å off its site, and two O have formed a bond of 1.36 Å. At a charge of +3, with two unpaired electrons and 98% of the atoms' spin on two O, it has 7 O at 2.37 to 2.56 Å, where V had 4 O at 1.62 to 1.90 Å (of which 2 O are now 3.61 to 4.44 Å away), and lies 2.8 Å off the site, and 2 O atoms have moved 1.8 Å off their sites, and two O have formed a bond of 1.23 Å.", "Formation energy, not settled: 4.53 eV with the Fermi level in mid-gap (0.24 eV at the valence-band top and 1.27 eV at the conduction-band bottom), under the conditions of growth that favour the defect most, with chemical potentials, counted from the elements at 0 K, of −6.72 eV for Ca and −6.02 eV for V, in equilibrium with O₂ gas at 1000 K and 1 bar and solid Ca₂V₂O₇ from the Materials Project. Under the conditions that favour it least, it costs 0.89 eV more.", "At a charge of +3 the defect can capture an electron from the conduction-band bottom, which frees 2.65 eV. Its luminescence isn't settled, since its levels aren't, so these numbers are only for information. The atoms then move, by 8.5 amu^½ Å in mass-weighted distance, and give 1.26 eV to phonons, so the emission peaks at 1.40 eV. Of that relaxation, 0.36 eV is the correction for the cell's size, mostly for the ions' polarisation beyond it. The motion and its forces are only those within the cell. By the forces that set off that motion, the phonons' mean energy is 48 meV, and so the Huang–Rhys factor is 26. That makes the band 0.58 eV wide at half its height in the cold, and 0.68 eV at 300 K. The two states' parabolas cross 0.39 eV up, which is the classical barrier to capture without light. Any error in HSE06's gap passes into these energies. This capture is at the level (+3/+2), 1.85 eV above the valence-band top and 2.65 eV below the conduction-band bottom. That isn't among the levels above, since the state at a charge of +2 misses being stable by 0.42 eV where it comes nearest. In that state, with one unpaired electron and 89% of the atoms' spin on two O, it has 7 O at 2.40 to 2.51 Å, where V had 4 O at 1.62 to 1.90 Å (of which 2 O are now 4.05 to 4.54 Å away), and lies 2.8 Å off the site, and one O atom has moved 1.8 Å away from the defect's site, and two O have formed a bond of 1.32 Å.", "At a charge of +3, +1, −1 and −3 at least one starting structure didn't settle, or rearranged the whole cell, and is left out.", "These further numbers aren't settled. States at a charge of +1 and −3 aren't counted, since the whole cell rearranged. If they are counted, then by r²SCAN's own states, at +3, +2, +1, 0, −1, −2 and −3, (0/−3) lies 1.18 eV below the conduction-band bottom, and the uncounted state at a charge of +1 misses being stable by 0.48 eV.", "Each charge's spin was chosen at a k-point that splits degenerate levels, and in PBEsol unless another came close there, so a higher one may be the true one. At a charge of +3 it has moved so far that it is really an interstitial beside a vacancy. Only the nearest neighbours are listed, so longer bonds may be left out."], "on_the_method": {"known_error": "This sort of defect wasn't checked systematically, but donors' levels deeper than 0.1 eV were 0.4 eV from measured ones on average, and anion vacancies' 0.6 eV; formation energies were 0.5 eV off for Schottky and Frenkel pairs, nearly all in halides, and a like calculation of neutral oxygen vacancies was 0.8 eV off."}}, "run_times": {"this_property": ["Our DFT code, r²SCAN single point (9 atoms, 100 k-points): 7 s on 4 vCPUs (AMD EPYC).", "Our DFT code, HSE06 single point with band energies (9 atoms, 50 k-points, bands at 4 k-points): 43 s on 16 vCPUs (AMD EPYC).", "Our DFT code, r²SCAN single point with band energies (9 atoms, 162 k-points, bands at 4 k-points): 7 s on 4 vCPUs (AMD EPYC).", "Our DFT code, r²SCAN DFPT Γ-point phonons, permittivity and Born charges with their ground state (9 atoms, 100 k-points, further k-points of its own for the field's response): 17 s on 16 vCPUs (AMD EPYC).", "pydefect, finite-size charge corrections, 30 runs: 2 to 4 s each on 4 vCPUs, summing to 71 s.", "Its runs, timed or not, include those on the perfect crystal, and any on an element, but not those behind its hull of competing phases."]}}